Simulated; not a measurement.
{"formula": "Mg3CdTe4", "space_group": "P-4m2", "property": "thermal expansion", "method": {"name": "the quasi-harmonic approximation to first order (Grüneisen's relation), by finite displacements in r²SCAN+rVV10", "program": "The DFT code for the forces and stresses, with our own scripts for the phonons and their sums", "known_error": "In our test of r²SCAN on 31 insulators without moments, mostly simple and all bonded in three dimensions, which left out unsettled results, the mean coefficient near 300 K was typically 9% from the measured one, and nine in ten were within 20%."}, "notes": ["Wavevectors q are in the reciprocal axes of the conventional cell.", "The values leave out spin–orbit coupling.", "The remaining notes are on the crystal's structure and ground state.", "The gap in r²SCAN+rVV10 is typically 20 to 30% too narrow, by our tests.", "With spin–orbit coupling a gap in r²SCAN+rVV10 is usually too narrow, so it needn't be nearer the real one than the gap without."], "structure": {"cell": {"a": 4.571, "c": 12.894}, "sites": [["Mg", "1a", 0, 0, 0], ["Mg", "2f", 0.5, 0.5, 0.2484], ["Cd", "1d", 0, 0, 0.5], ["Te", "2g", 0, 0.5, 0.1243], ["Te", "2g", 0, 0.5, 0.6285]], "relaxed_in": "r²SCAN+rVV10", "starting_structure": "a calculated one, made by putting other elements into a structure from the Materials Project or the Crystallography Open Database and relaxing it with the learned potential PET-OMat"}, "values": {"mean_linear_expansion_at_300_K_1e-6_per_K": null}, "ground_state": {"method": "r²SCAN+rVV10", "program": "dft", "energy_above_hull_meV_per_atom": 2, "magnetic_order": "none"}, "notes_on_the_results": {"notes": ["The expansion isn't settled, since its modes vary too much over the zone: a set of wavevectors and a finer one give mean linear coefficients of 4.9 and 4.8 × 10⁻⁶/K, and differ by up to 1.8 along an axis. The numbers that follow may be far off, and aren't counted as results. The phonons are frozen waves at 6 special wavevectors, in supercells of up to 32 atoms, with the crystal pulled and pushed by up to 0.8%. As a check, a set that samples the zone more coarsely (4 special wavevectors, in supercells of up to 48 atoms) gives a mean coefficient of 4.9 × 10⁻⁶/K and a mean Grüneisen parameter of 0.49, both at 300 K. Along an axis the two sets' coefficients differ by up to 1.8 × 10⁻⁶/K. Both sets were chosen by the learned potentials PET-OMAD and PET-MAD, which give 6.4 and 3.7 × 10⁻⁶/K for the mean coefficient at 300 K, on structures that the potentials relaxed and DFT didn't.", "At 300 K the mean linear coefficient is 4.8 × 10⁻⁶/K: 4.0 across c and 6.4 along c. The mean coefficient is 1.0 at 100 K, 4.0 at 200 K, 5.2 at 400 K, 5.3 at 500 K, 5.5 at 700 K, 5.5 at 1000 K and 5.6 at 1300 K, and averages 5.4 from 300 to 1000 K. The modes and the stiffness are kept as at 0 K, so above 300 K a real crystal's coefficient usually rises further than these do.", "At 300 K the coefficient is the mean Grüneisen parameter, 0.49, times the heat capacity, 1.16 J/(K cm³), over three times the bulk modulus, 39.0 GPa by Reuss's bound, all at the volume that zero-point motion gives at 0 K. The first two multiply to the thermal pressure coefficient, by which the pressure rises at fixed volume: 0.57 MPa/K. The full quasi-harmonic approximation, which lets the crystal soften as it swells and here, as a simplification, takes each frequency as a straight line in the strain, gives 5.0 × 10⁻⁶/K, and in insulators tends to overshoot.", "The lowest third of the modes, at 49 cm⁻¹ on average and with 71% of their kinetic energy on Te, have a Grüneisen parameter of −1.26, and add −4.4 × 10⁻⁶/K to the mean coefficient. For the middle third (135 cm⁻¹, 67% on Te) those are 1.31 and 4.4, and for the highest (250 cm⁻¹, 89% on Mg) 1.56 and 4.8. In the coarser set of wavevectors the parameters differ from these by up to 0.07, and the frequencies by up to 1%.", "Modes with a negative Grüneisen parameter, which stiffen as the crystal swells, take 4.5 × 10⁻⁶/K from the mean coefficient, which is 48% of what the rest adds. In the coarser set that share is 47%. They lie at 47 cm⁻¹ on average, with 70% of their kinetic energy on Te.", "If the cell were held, the thermal pressure would grow by 0.56 across c and 0.59 along c, in MPa/K. The compliances that turn that into strain, at the volume of 0 K, are S₁₁ + S₁₂ = 27.1, S₁₃ = −18.8 and S₃₃ = 46.6 per TPa.", "Zero-point motion changes the static crystal's volume by +0.39%, and warming to 300 K by a further +0.19%, which makes 33.87 Å³ per atom. That takes the bulk modulus from the static crystal's 39.5 GPa to 38.8. The heat capacity at 300 K is 23.7 J/(K·mol of atoms) at constant volume, and 23.7 at constant pressure.", "The calculated modes' frequencies follow, in cm⁻¹ at the volume of 0 K, with each one's Grüneisen parameter under an even pressure in brackets. At q = (0, 0, 1/4), which stands for 6.2% of the zone: 2 × 13 (−0.39), 22 (1.23), 2 × 34 (−1.22), 2 × 45 (−1.88), 2 × 54 (−1.97), 63 (1.21), 99 (1.21), 122 (1.23), 2 × 141 (1.80), 156 (1.13), 2 × 232 (1.92), 2 × 236 (1.73), 2 × 243 (1.70), 284 (1.01), 285 (1.03), 287 (1.04). At q = (1/4, 0, 1/4), which stands for 25.0% of the zone: 24 (−1.51), 31 (−0.97), 34 (−1.72), 35 (−1.12), 43 (−1.92), 51 (−1.88), 54 (−0.66), 67 (0.05), 74 (0.04), 91 (0.86), 105 (0.96), 118 (1.19), 141 (1.80), 144 (1.43), 149 (1.67), 233 (1.87), 236 (1.82), 237 (1.73), 239 (1.73), 243 (1.73), 248 (1.50), 266 (1.23), 270 (1.19), 278 (1.16). At q = (1/2, 0, 1/4), which stands for 12.5% of the zone: 30 (−2.33), 37 (−1.88), 40 (−2.24), 42 (−1.65), 43 (−1.69), 44 (−1.62), 59 (−0.70), 63 (−0.57), 102 (0.81), 106 (0.99), 116 (0.76), 118 (0.81), 140 (1.80), 142 (1.62), 150 (1.66), 236 (1.78), 2 × 236 (1.77), 237 (1.76), 244 (1.75), 247 (1.52), 259 (1.43), 269 (1.22), 269 (1.24). At q = (1/4, 1/4, 1/4), which stands for 25.0% of the zone: 37 (−1.44), 41 (−1.24), 42 (−1.15), 47 (−1.40), 58 (−0.85), 59 (−0.97), 71 (−0.72), 73 (−0.79), 85 (1.09), 95 (0.98), 108 (1.07), 117 (1.24), 140 (1.55), 147 (1.77), 147 (1.61), 233 (1.91), 234 (1.74), 235 (1.81), 238 (1.77), 239 (1.80), 248 (1.57), 260 (1.32), 262 (1.27), 277 (1.16). At q = (1/2, 1/4, 1/4), which stands for 25.0% of the zone: 39 (−1.89), 45 (−1.64), 46 (−1.74), 53 (−1.74), 60 (−1.13), 65 (−1.01), 66 (−0.82), 69 (−0.69), 108 (1.06), 111 (1.17), 113 (1.03), 115 (1.07), 140 (1.61), 145 (1.53), 148 (1.83), 232 (1.84), 233 (1.85), 234 (1.88), 234 (1.84), 236 (1.85), 252 (1.53), 256 (1.48), 2 × 270 (1.18). At q = (1/2, 1/2, 1/4), which stands for 6.2% of the zone: 38 (−2.34), 2 × 50 (−2.04), 58 (−2.04), 64 (−1.45), 2 × 67 (−1.20), 68 (−1.23), 117 (1.25), 117 (1.26), 122 (1.21), 126 (1.28), 2 × 138 (1.56), 151 (1.84), 229 (1.95), 231 (1.95), 231 (1.93), 2 × 233 (1.93), 2 × 253 (1.49), 2 × 275 (1.14).", "In DFT the crystal has no imaginary mode at the wavevectors that were calculated for these numbers, near the volume that zero-point motion gives it. It is stable throughout the zone in the learned potentials PET-OMAD, PET-MAD and PET-OMat, on structures that the potentials relaxed and DFT didn't. Left out are defects, melting and other changes of phase, and any anharmonicity beyond the modes' shift with strain.", "A separate calculation of its harmonic spectrum, by frozen waves, found no imaginary mode at its own wavevectors."]}, "run_times": {"this_property": ["The learned potential PET-OMAD, relaxation, and quasi-harmonic phonons in supercells (8-atom unit cell): 1.9 min on 4 vCPUs (AMD EPYC).", "The learned potential PET-MAD, relaxation, and quasi-harmonic phonons in supercells (8-atom unit cell): 2.6 min on 4 vCPUs (AMD EPYC).", "The learned potential PET-OMat, relaxation, and quasi-harmonic phonons in supercells (8-atom unit cell): 3.4 min on 4 vCPUs (AMD EPYC).", "r²SCAN+rVV10 single point, 16 runs (8 atoms, 100 k-points): 9 to 33 s each on 4 vCPUs, summing to 4.3 min.", "r²SCAN+rVV10 single point, 356 runs: from 16 s (16 atoms, 48 k-points) to 88 s (48 atoms, 18 k-points, 534 eV cutoff) on 16 vCPUs, summing to 4.7 h.", "Together these used 76 vCPU-hours."]}}